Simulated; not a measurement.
{"formula": "LaYSc2Se4", "space_group": "P2/m", "property": "plasma frequency and Fermi velocity", "method": {"name": "r²SCAN", "program": "The DFT code and BoltzTraP2 26.3.1", "known_error": "In our tests on 28 metals, its plasma frequencies missed the measured ones by 13% in the median and were mostly too high, most of all in the magnets Fe and FeSn, at 1.7 and 2.6 times the measured."}, "notes": ["BoltzTraP2 interpolated the bands from 6168 irreducible k-points. The sums over the Fermi surface are at 300 K, without spin–orbit coupling. The plasma frequency is Drude's, unscreened. All electrons are taken to have one mean free path λ, which isn't calculated. Correlations that make electrons heavier are left out."], "structure": {"cell": {"a": 6.979, "b": 4.014, "c": 7.016, "beta": 109.24}, "sites": [["La", "1a", 0, 0, 0], ["Y", "1e", 0.5, 0.5, 0], ["Sc", "1f", 0, 0.5, 0.5], ["Sc", "1g", 0.5, 0, 0.5], ["Se", "2m", 0.2514, 0, 0.7286], ["Se", "2n", 0.2682, 0.5, 0.2779]], "relaxed_in": "r²SCAN", "starting_structure": "a calculated one from the Alexandria database"}, "values": {"plasma_frequency_eV": 5.07, "rms_fermi_velocity_1e5_m_per_s": 6.21, "resistivity_times_mean_free_path_1e-16_ohm_m2": 12.6, "lowest_plasma_frequency_eV": 4.94, "highest_plasma_frequency_eV": 5.22, "resistivity_times_mean_free_path_along_best_axis_1e-16_ohm_m2": 12.0, "resistivity_times_mean_free_path_along_worst_axis_1e-16_ohm_m2": 13.3}, "ground_state": {"method": "r²SCAN", "program": "dft", "energy_above_hull_meV_per_atom": 47, "magnetic_order": "none"}, "notes_on_the_results": {"notes": ["The plasma frequency is 5.22 eV at 2° from the normal to the ab plane, 5.04 at 2° from a and 4.94 along b, with a root mean square of 5.07. On their own k-mesh, these sums have 0.59 states per eV and atom at the Fermi level.", "The resistivity times λ is 12.0 × 10⁻¹⁶ Ω m² at 9° from the normal to the ab plane, 12.6 at 9° from a and 13.3 along b, with a harmonic mean of 12.6."]}, "run_times": {"this_property": ["r²SCAN single point with band energies, 11 runs (8 atoms, 240 k-points): from 19 s (bands at 113 k-points) to 87 s (bands at 2,056 k-points) on 16 vCPUs (Intel Xeon), summing to 7.3 min.", "BoltzTraP2, band interpolation and Boltzmann transport, 4 runs (8 atoms, 6 bands): from 3 s (113 irreducible k-points) to 25 s (2,194 irreducible k-points) on 4 vCPUs (AMD EPYC), summing to 39 s.", "BoltzTraP2, band interpolation and Boltzmann transport (8 atoms, 6 bands, 6,168 irreducible k-points): 1.7 min on 32 vCPUs (AMD EPYC).", "Together these used 2.9 vCPU-hours."]}}